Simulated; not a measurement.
{"material": "amorphous SiO₂/largely crystalline HfO₂ with an oxide layer of 75% Ho and 25% Ti", "family": "dipole layers between amorphous silica and largely crystalline hafnia", "design": {"dopant": "Ti", "codopant": "Ho", "share": 75}, "added_cations_1e14_per_cm2": {"Ho": 5.44, "Ti": 1.81}, "method": "Learned potentials made this structure. NEP89 quenched the two films, and PET-MAD relaxed them, and then, with every mass set to 25 u, melted the middle of the stack at 5000 K, held it at 3200 K for 4.5 ps, cooled it to 1400 K in 9 ps and then to 100 K, and relaxed it. r²SCAN in our DFT code at 500 eV (PAW, Γ point, dipole correction) then relaxed it for up to 12 steps, towards 0.12 eV/Å. Atoms tagged 0 stayed where the potentials put them, and those tagged 2 moved as one body. The undoped stacks' and crystalline oxides' values were calculated beforehand in our DFT code, with the same PAW files. A threshold shift is the vacuum step of a blank, which is the same stack with a layer of HfO₂, less this stack's. The learned potential is poor for open 4f shells, so it melted Y in place of Ho, and only the DFT relaxation tells the two apart. There Ho is trivalent, with its 4f electrons held in the core, so their levels are left out of the gap.", "check_against_measurements": "This method missed its check: for six elements, differences between mean shifts were 0.32 V off, where 0.25 was allowed and predicting no change gives 0.44. That supports a large change's direction, and not its size. The other quantities are unchecked. No measured shift was compared for Ho. Measured with Ti alone, in other stacks: about +0.25 V for 1 nm of its oxide (Maeng et al., Applied Physics Letters 96, 082905, 2010).", "limits": "There is no silicon channel, gate metal or fixed charge, and the layer was put at the interface by hand. The potentials have no explicit long-range electrostatics. PET-MAD's energies favour large dipoles more than r²SCAN's do, so it probably exaggerates differences between layers. The slab's free faces can set its gap. The melt's height is fixed by an assumed volume for each oxide, which the added thickness mostly repeats.", "note": "This is one small glass. Its step scatters from glass to glass by 0.6 to 1.2 V, depending on the layer, so only the mean of many is a prediction. A state's shares are as our DFT code divides it among the atoms, and another division would give other shares.", "caution": "Some of these results are doubtful; see the notes after them.", "zero_of_the_shifts": "The blank only adds HfO₂ to HfO₂, which should shift nothing, yet its vacuum step lies 0.26 ± 0.05 V from that of the stack with no layer, for an unknown cause. So the zero of these shifts is unsure by about that much, and those from the blank were mostly more negative than the measured ones. This layer's mean shift is negative from the blank and positive from the stack with no layer, so the calculation doesn't show which way it moves a threshold.", "threshold_shift_of_all_cells_V": {"mean": -0.199, "standard_error": 0.074, "cells": 127, "mean_from_the_stack_with_no_layer": 0.061}, "r2SCAN": {"vacuum_step_hafnia_less_silica_eV": 1.348, "slab_gap_eV": 1.96, "highest_filled_state_shares": {"O": 0.96, "Si": 0.0, "Hf": 0.04, "Ho": 0.0, "Ti": 0.0}, "lowest_empty_state_shares": {"O": 0.22, "Si": 0.01, "Hf": 0.01, "Ho": 0.01, "Ti": 0.74}, "threshold_shift_V": -2.955, "largest_force_left_eV_per_angstrom": 0.115, "dopants": {"Ho": {"effective_coordination_number": 5.26, "oxygen_bond_angstrom": 2.242, "share_of_its_oxygens_on_Si": 0.35, "share_of_its_oxygens_on_Hf": 0.65}, "Ti": {"effective_coordination_number": 3.91, "oxygen_bond_angstrom": 1.835, "share_of_its_oxygens_on_Si": 0.25, "share_of_its_oxygens_on_Hf": 0.62}}, "Si_O_Si_bridges": 43, "oxygens_on_one_Si": 10, "O_O_bonds": 0}, "structure_from_the_learned_potentials": {"cell_angstrom": [10.5, 10.5, 29.0], "elements": "O O O Si O Si O Si O O O Si Si O Si O Si O O Si O O O Si Si O O O Si Si O Si O Si O Si O Si O Si O O Si O Si O O O O Si O O O O O O O O O O Si O Si O Si O O O O O Si O Hf Hf O Hf O O O O O O Hf O Hf Hf O Hf O Hf O O O O O Hf Hf Hf O O Hf O Hf O O O O Hf Hf O O O Hf O O O Hf O O Hf O O O Hf O O O O O O Hf O Hf O O O Hf O O Hf O O Hf O O O O O Ho O Ho Ho O O Ti Ho O O O O Ti O Ho O Ho", "tags": "111010011010001111101001000000111001010101100100101101010011110010001110222112122122121111221112111212121121212122121122212221212111212212121221111111111111111111111", "positions_angstrom": [[2.604, 5.984, 10.042], [9.1, 2.453, 18.056], [4.969, 0.443, 10.011], [3.048, 6.274, 8.518], [6.14, 8.256, 10.093], [3.704, 4.766, 6.053], [3.866, 1.414, 7.564], [5.208, 1.345, 11.39], [2.61, 10.05, 9.799], [5.513, 8.206, 5.438], [6.612, 4.864, 12.663], [8.765, 9.824, 6.371], [5.03, 0.634, 8.38], [2.208, 0.648, 5.615], [3.069, 10.21, 11.343], [6.97, 8.816, 12.494], [5.61, 7.089, 9.102], [10.315, 8.068, 12.216], [8.329, 1.666, 9.949], [8.962, 6.721, 6.562], [3.958, 4.71, 12.033], [8.94, 5.704, 7.842], [10.147, 10.12, 5.527], [2.495, 4.934, 11.248], [7.987, 1.631, 8.358], [7.657, 6.452, 5.592], [0.04, 3.918, 8.999], [5.44, 9.821, 7.489], [5.764, 9.775, 5.882], [8.961, 4.293, 8.639], [9.667, 0.194, 12.507], [5.671, 8.425, 11.649], [1.108, 1.536, 8.977], [3.611, 1.467, 5.963], [2.461, 5.691, 5.45], [5.446, 5.449, 11.725], [8.666, 0.412, 7.561], [9.802, 1.84, 12.455], [1.766, 6.825, 7.697], [1.179, 10.42, 9.112], [6.324, 6.992, 7.636], [8.096, 4.236, 10.049], [8.269, 1.273, 17.237], [6.371, 1.542, 8.431], [6.106, 6.777, 6.03], [10.159, 2.467, 13.857], [8.414, 3.063, 7.709], [5.112, 5.533, 5.627], [1.721, 9.947, 12.238], [1.471, 6.856, 6.088], [4.236, 9.196, 11.834], [0.079, 9.832, 10.169], [4.819, 0.511, 5.287], [3.615, 9.853, 18.868], [8.879, 8.308, 6.967], [5.989, 2.713, 10.916], [3.632, 4.993, 7.674], [3.628, 3.132, 5.641], [0.739, 7.337, 14.823], [2.208, 3.532, 10.477], [0.182, 9.569, 11.78], [5.607, 5.724, 10.079], [1.202, 9.896, 6.033], [1.726, 8.403, 5.554], [7.612, 2.872, 10.813], [1.096, 9.805, 7.638], [4.09, 7.516, 8.717], [7.354, 10.024, 5.554], [8.28, 2.531, 12.283], [3.6, 1.211, 11.867], [0.876, 2.848, 9.882], [10.402, 6.494, 5.82], [4.194, 9.457, 23.279], [9.451, 9.452, 23.291], [5.341, 0.704, 23.713], [2.874, 7.995, 18.63], [1.554, 4.102, 20.024], [0.415, 2.452, 21.895], [2.042, 6.003, 17.968], [5.666, 5.956, 21.894], [5.337, 4.207, 23.709], [2.497, 2.323, 14.511], [4.19, 5.954, 23.279], [8.197, 2.453, 21.708], [5.435, 8.266, 16.518], [1.532, 0.704, 22.177], [3.603, 6.101, 14.595], [0.084, 6.428, 19.192], [9.747, 6.318, 17.299], [5.383, 2.841, 16.734], [0.418, 9.454, 21.896], [8.192, 5.956, 21.708], [9.382, 8.04, 19.13], [4.462, 4.879, 19.704], [5.132, 2.8, 14.7], [1.527, 7.703, 22.173], [0.765, 2.664, 15.629], [2.206, 6.514, 15.905], [6.444, 6.819, 15.783], [2.901, 0.709, 23.652], [7.832, 9.26, 19.525], [0.094, 7.699, 23.707], [3.05, 4.086, 18.636], [5.336, 7.705, 23.71], [5.65, 9.595, 14.986], [4.339, 0.949, 16.595], [8.155, 0.705, 23.67], [3.502, 4.134, 14.586], [4.191, 2.454, 23.281], [6.726, 1.606, 17.698], [2.94, 5.951, 21.69], [1.67, 4.594, 15.357], [1.528, 4.202, 22.174], [2.946, 9.465, 21.692], [5.94, 0.839, 12.717], [5.672, 9.457, 21.9], [0.158, 2.714, 19.503], [1.401, 2.819, 17.782], [2.897, 4.206, 23.648], [9.449, 2.45, 23.291], [0.412, 5.951, 21.891], [0.995, 0.961, 19.792], [8.152, 7.705, 23.665], [6.782, 4.205, 22.19], [0.094, 4.201, 23.709], [8.174, 1.361, 15.596], [2.944, 2.452, 21.691], [6.711, 0.443, 20.064], [2.898, 7.706, 23.642], [4.776, 7.182, 18.386], [5.238, 0.532, 18.711], [5.314, 6.974, 12.32], [9.446, 5.95, 23.29], [9.631, 3.897, 15.921], [8.151, 4.204, 23.664], [8.201, 9.462, 21.709], [8.604, 4.607, 17.548], [0.098, 0.702, 23.712], [1.555, 7.538, 20.055], [6.786, 0.706, 22.194], [9.646, 4.631, 19.328], [5.671, 2.455, 21.901], [6.781, 7.706, 22.191], [3.431, 8.057, 16.478], [1.286, 8.778, 17.625], [1.403, 5.433, 12.336], [0.654, 0.764, 16.165], [9.147, 5.729, 13.626], [7.284, 7.004, 13.882], [6.319, 9.376, 17.989], [8.131, 3.616, 14.423], [1.951, 0.508, 17.861], [8.764, 10.326, 17.814], [6.999, 5.235, 18.657], [0.179, 6.562, 13.262], [9.81, 8.572, 16.705], [4.281, 2.395, 18.627], [6.743, 7.707, 20.11], [0.163, 2.326, 11.23], [8.524, 8.598, 14.903], [5.755, 6.133, 19.518], [7.044, 3.949, 16.289], [4.2, 0.78, 14.435], [3.904, 4.216, 16.657], [7.552, 10.288, 14.072]]}, "structure_after_r2SCAN": {"cell_angstrom": [10.5, 10.5, 29.0], "elements": "O O O Si O Si O Si O O O Si Si O Si O Si O O Si O O O Si Si O O O Si Si O Si O Si O Si O Si O Si O O Si O Si O O O O Si O O O O O O O O O O Si O Si O Si O O O O O Si O Hf Hf O Hf O O O O O O Hf O Hf Hf O Hf O Hf O O O O O Hf Hf Hf O O Hf O Hf O O O O Hf Hf O O O Hf O O O Hf O O Hf O O O Hf O O O O O O Hf O Hf O O O Hf O O Hf O O Hf O O O O O Ho O Ho Ho O O Ti Ho O O O O Ti O Ho O Ho", "tags": "111010011010001111101001000000111001010101100100101101010011110010001110222112122122121111221112111212121121212122121122212221212111212212121221111111111111111111111", "positions_angstrom": [[2.588, 6.014, 10.022], [9.046, 2.837, 17.83], [4.941, 0.448, 9.989], [3.048, 6.274, 8.518], [6.152, 8.323, 10.043], [3.704, 4.766, 6.053], [3.866, 1.414, 7.564], [5.114, 1.434, 11.313], [2.593, 10.019, 9.776], [5.513, 8.206, 5.438], [6.688, 4.805, 12.491], [8.765, 9.824, 6.371], [5.03, 0.634, 8.38], [2.208, 0.648, 5.615], [3.036, 10.195, 11.327], [6.942, 9.066, 12.424], [5.616, 7.132, 9.093], [10.235, 8.131, 12.101], [8.289, 1.699, 9.944], [8.962, 6.721, 6.562], [3.998, 4.824, 11.978], [8.94, 5.704, 7.842], [10.147, 10.12, 5.527], [2.509, 4.954, 11.214], [7.987, 1.631, 8.358], [7.657, 6.452, 5.592], [0.04, 3.918, 8.999], [5.44, 9.821, 7.489], [5.764, 9.775, 5.882], [8.961, 4.293, 8.639], [9.7, 0.302, 12.52], [5.694, 8.516, 11.605], [1.181, 1.569, 8.918], [3.611, 1.467, 5.963], [2.461, 5.691, 5.45], [5.524, 5.508, 11.671], [8.666, 0.412, 7.561], [9.796, 1.943, 12.409], [1.766, 6.825, 7.697], [1.182, 10.454, 9.102], [6.324, 6.992, 7.636], [8.093, 4.259, 10.033], [8.246, 1.678, 16.971], [6.371, 1.542, 8.431], [6.106, 6.777, 6.03], [10.166, 2.782, 13.68], [8.414, 3.063, 7.709], [5.112, 5.533, 5.627], [1.693, 9.933, 12.21], [1.471, 6.856, 6.088], [4.212, 9.18, 11.777], [0.044, 9.939, 10.144], [4.819, 0.511, 5.287], [3.607, 10.287, 18.629], [8.879, 8.308, 6.967], [5.915, 2.77, 10.785], [3.632, 4.993, 7.674], [3.628, 3.132, 5.641], [0.702, 7.65, 14.632], [2.253, 3.544, 10.441], [0.138, 9.646, 11.758], [5.621, 5.767, 10.03], [1.202, 9.896, 6.033], [1.726, 8.403, 5.554], [7.545, 2.914, 10.795], [1.096, 9.805, 7.638], [4.09, 7.516, 8.717], [7.354, 10.024, 5.554], [8.221, 2.517, 12.244], [3.507, 1.237, 11.763], [0.915, 2.861, 9.85], [10.402, 6.494, 5.82], [4.223, 9.953, 22.962], [9.48, 9.948, 22.974], [5.37, 1.2, 23.396], [2.856, 8.45, 18.381], [1.492, 4.605, 19.722], [0.444, 2.948, 21.577], [2.02, 6.44, 17.737], [5.695, 6.452, 21.577], [5.366, 4.703, 23.391], [2.451, 2.71, 14.269], [4.219, 6.45, 22.961], [8.226, 2.948, 21.391], [5.438, 8.633, 16.364], [1.561, 1.2, 21.859], [3.534, 6.467, 14.285], [0.08, 6.815, 18.988], [9.719, 6.727, 17.082], [5.358, 3.319, 16.538], [0.447, 9.95, 21.579], [8.221, 6.452, 21.39], [9.408, 8.488, 18.837], [4.414, 5.35, 19.464], [5.069, 3.139, 14.536], [1.556, 8.199, 21.855], [0.746, 3.062, 15.445], [2.23, 6.896, 15.683], [6.457, 7.195, 15.606], [2.93, 1.205, 23.334], [7.853, 9.722, 19.252], [0.123, 8.194, 23.389], [3.034, 4.526, 18.402], [5.366, 8.2, 23.392], [5.615, 10.041, 14.915], [4.159, 1.391, 16.464], [8.184, 1.2, 23.352], [3.448, 4.495, 14.36], [4.22, 2.95, 22.964], [6.67, 1.956, 17.331], [2.969, 6.447, 21.372], [1.615, 4.996, 15.128], [1.557, 4.698, 21.856], [2.975, 9.961, 21.374], [5.82, 1.042, 12.671], [5.701, 9.953, 21.582], [0.126, 3.142, 19.27], [1.404, 3.229, 17.542], [2.926, 4.701, 23.33], [9.478, 2.946, 22.974], [0.441, 6.447, 21.574], [0.997, 1.408, 19.529], [8.181, 8.201, 23.347], [6.811, 4.701, 21.873], [0.123, 4.697, 23.391], [8.185, 1.765, 15.324], [2.973, 2.948, 21.373], [6.769, 0.946, 19.75], [2.927, 8.202, 23.324], [4.758, 7.624, 18.167], [5.227, 0.968, 18.481], [5.516, 7.032, 12.28], [9.475, 6.446, 22.973], [9.601, 4.26, 15.725], [8.18, 4.699, 23.347], [8.23, 9.958, 21.391], [8.573, 5.035, 17.315], [0.127, 1.197, 23.394], [1.512, 8.016, 19.76], [6.815, 1.201, 21.876], [9.593, 5.024, 19.076], [5.7, 2.95, 21.583], [6.81, 8.201, 21.874], [3.444, 8.439, 16.218], [1.325, 9.258, 17.338], [1.416, 5.438, 12.28], [0.656, 1.157, 15.935], [9.155, 5.926, 13.516], [7.473, 7.356, 13.825], [6.296, 9.814, 17.768], [8.117, 3.864, 14.228], [1.966, 0.946, 17.616], [8.751, 10.73, 17.521], [6.942, 5.6, 18.455], [0.227, 6.669, 13.188], [9.844, 8.984, 16.556], [4.36, 2.902, 18.404], [6.771, 8.158, 19.799], [0.155, 2.316, 11.143], [8.519, 8.975, 14.764], [5.738, 6.569, 19.311], [7.022, 4.354, 16.041], [4.112, 1.165, 14.362], [3.863, 4.689, 16.424], [7.451, 10.629, 13.969]]}, "notes_on_the_results": {"known_limit": "Where our DFT code holds a lanthanide's 4f shell in the core, it uses pslibrary's PAW files with an added f projector. That projector was set by agreement with VASP, so a repeat in VASP isn't wholly independent. "}, "run_times": ["melt and quench of 2 cells with the learned potential PET-MAD, 64 runs (165 atoms): 2,099 to 6,058 s each on 4 vCPUs (AMD EPYC, Intel Xeon).", "r²SCAN relaxation in our DFT code, 128 runs (165 atoms): 140 to 911 s each on 16 vCPUs (AMD EPYC, Intel Xeon).", "HSE06 single point in our DFT code, 4 runs (165 atoms): 481 to 736 s each on 16 vCPUs (AMD EPYC)."]}